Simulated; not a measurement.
{"formula": "Y2AlSnC", "space_group": "P4/mmm", "property": "Mössbauer parameters", "of": {"nucleus": "119Sn"}, "method": {"name": "r²SCAN", "program": "dft", "known_error": "In our tests its isomer shifts missed 27 measured ones by 0.12 mm/s on average, and its splittings were typically a quarter off, and too large for tin(II)."}, "notes": ["The parameters are for atoms at rest. Velocities are for the γ ray of 23.87 keV. The splitting has the sign of eQVzz, for the excited level's tabulated quadrupole moment Q of −132 mb (Stone, IAEA, INDC(NDS)-0833, 2021).", "The isomer shift is against CaSnO₃ or SnO₂, from the density at the nucleus by a straight line that is fitted to the measured shifts of 27 sites. How well it ranks similar crystals hasn't been tested.", "Spin–orbit coupling is left out, which can move the gradients at and beside Sn. In our tests it moved some heavy elements' by next to nothing, and Bi's in Bi₂Se₃ by over half."], "structure": {"cell": {"a": 5.017, "c": 4.033}, "sites": [["Y", "2e", 0, 0.5, 0.5], ["Al", "1a", 0, 0, 0], ["Sn", "1c", 0.5, 0.5, 0], ["C", "1b", 0, 0, 0.5]], "relaxed_in": "r²SCAN", "starting_structure": "a calculated one from the Alexandria database"}, "values": {"sites": {"Sn": {"isomer_shift_mm_per_s": 1.85, "quadrupole_splitting_mm_per_s": 1.06, "Vzz_1e21_V_per_m2": -12.8, "asymmetry": 0, "Vzz_axis": "along c"}}}, "ground_state": {"method": "r²SCAN", "program": "dft", "energy_above_hull_meV_per_atom": 118, "magnetic_order": "none"}, "notes_on_the_results": {"notes": ["By Löwdin's projections, Sn's valence shell holds 1.34 s and 3.12 p electrons, of which the p orbital along the axis of Vzz holds 1.11 electrons, and the two across it 1.01 each on average. These counts move charge from anions to cations, so they compare only between sites with like neighbours, and to about 0.03 electron. In our tests an imbalance of under 0.2 electron followed the gradient poorly. In a few test crystals an s electron was worth about +3.6 mm/s of shift, and a p electron −0.4."]}, "run_times": {"this_property": ["r²SCAN single point with electric field gradients, 2 runs (5 atoms): 13 s (1,782 k-points) and 19 s (3,584 k-points) on 4 vCPUs (AMD EPYC).", "r²SCAN single point (5 atoms, 864 k-points): 10 s on 4 vCPUs (AMD EPYC).", "Together these used 2.8 vCPU-minutes."]}}